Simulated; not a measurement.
{"material": "amorphous SiO₂/largely crystalline HfO₂ with an oxide layer of 75% Dy and 25% Zr", "family": "dipole layers between amorphous silica and largely crystalline hafnia", "design": {"dopant": "Dy", "codopant": "Zr", "share": 25}, "added_cations_1e14_per_cm2": {"Dy": 5.44, "Zr": 1.81}, "method": "Learned potentials made this structure. NEP89 quenched the two films, and PET-MAD relaxed them, and then, with every mass set to 25 u, melted the middle of the stack at 5000 K, held it at 3200 K for 4.5 ps, cooled it to 1400 K in 9 ps and then to 100 K, and relaxed it. r²SCAN in our DFT code at 500 eV (PAW, Γ point, dipole correction) then relaxed it for up to 12 steps, towards 0.12 eV/Å. Atoms tagged 0 stayed where the potentials put them, and those tagged 2 moved as one body. The undoped stacks' and crystalline oxides' values were calculated beforehand in our DFT code, with the same PAW files. A threshold shift is the vacuum step of a blank, which is the same stack with a layer of HfO₂, less this stack's. The learned potential is poor for open 4f shells, so it melted Y in place of Dy, and only the DFT relaxation tells the two apart. There Dy is trivalent, with its 4f electrons held in the core, so their levels are left out of the gap.", "check_against_measurements": "This method missed its check: for six elements, differences between mean shifts were 0.32 V off, where 0.25 was allowed and predicting no change gives 0.44. That supports a large change's direction, and not its size. The other quantities are unchecked. Measured with Dy alone, in other stacks: about −0.25 V from a 1 nm cap, of which an unknown share reached the interface (Van Elshocht et al., Journal of Vacuum Science and Technology B 27, 209, 2009). No measured shift was compared for Zr.", "limits": "There is no silicon channel, gate metal or fixed charge, and the layer was put at the interface by hand. The potentials have no explicit long-range electrostatics. PET-MAD's energies favour large dipoles more than r²SCAN's do, so it probably exaggerates differences between layers. The slab's free faces can set its gap. The melt's height is fixed by an assumed volume for each oxide, which the added thickness mostly repeats.", "note": "This is one small glass. Its step scatters from glass to glass by 0.6 to 1.2 V, depending on the layer, so only the mean of many is a prediction. A state's shares are as our DFT code divides it among the atoms, and another division would give other shares.", "caution": "Some of these results are doubtful; see the notes after them.", "zero_of_the_shifts": "The blank only adds HfO₂ to HfO₂, which should shift nothing, yet its vacuum step lies 0.26 ± 0.05 V from that of the stack with no layer, for an unknown cause. So the zero of these shifts is unsure by about that much, and those from the blank were mostly more negative than the measured ones.", "threshold_shift_of_all_cells_V": {"mean": -0.361, "standard_error": 0.074, "cells": 127, "mean_from_the_stack_with_no_layer": -0.1}, "r2SCAN": {"vacuum_step_hafnia_less_silica_eV": -1.34, "slab_gap_eV": 4.244, "highest_filled_state_shares": {"O": 0.95, "Si": 0.01, "Hf": 0.04, "Dy": 0.01, "Zr": 0.0}, "lowest_empty_state_shares": {"O": 0.39, "Si": 0.0, "Hf": 0.61, "Dy": 0.0, "Zr": 0.0}, "threshold_shift_V": -0.043, "largest_force_left_eV_per_angstrom": 0.117, "dopants": {"Dy": {"effective_coordination_number": 5.45, "oxygen_bond_angstrom": 2.28, "share_of_its_oxygens_on_Si": 0.28, "share_of_its_oxygens_on_Hf": 0.76}, "Zr": {"effective_coordination_number": 4.55, "oxygen_bond_angstrom": 2.044, "share_of_its_oxygens_on_Si": 0.6, "share_of_its_oxygens_on_Hf": 0.5}}, "Si_O_Si_bridges": 43, "oxygens_on_one_Si": 11, "O_O_bonds": 0}, "structure_from_the_learned_potentials": {"cell_angstrom": [10.5, 10.5, 29.0], "elements": "O O O O O O O O Si O Si O O O Si O Si O O Si O Si O O Si Si Si O O O Si O O O Si O Si O O O Si O O O O O O O O Si Si Si Si O Si O O O O Si O O Si O Si O Si O O O Si Si Hf O O Hf Hf O O O O Hf O O O O O Hf O Hf O O O O Hf O O Hf O Hf O Hf O O O O O O Hf O O O O Hf Hf Hf O Hf O O Hf O O O Hf O Hf O O O Hf Hf O O Hf O Hf O O O Hf O Hf O O Dy Zr Dy Zr O O O Dy Dy O O Dy O O Dy O O O O O", "tags": "001010101101101100101000000111100101010101101000101000101111001110101011212122221212212111121121211212122211222212112122112122122122112111121211111111111111111111111", "positions_angstrom": [[5.346, 7.885, 5.456], [6.791, 5.822, 5.857], [8.207, 9.39, 9.912], [0.037, 2.566, 6.672], [5.538, 2.818, 11.507], [3.437, 4.273, 8.091], [8.894, 6.945, 10.539], [1.665, 0.792, 5.704], [3.926, 9.198, 11.36], [6.415, 0.782, 10.155], [1.586, 2.216, 6.466], [7.191, 4.457, 9.79], [0.317, 9.798, 10.496], [2.336, 8.826, 7.203], [7.829, 0.392, 9.482], [9.174, 5.875, 12.818], [7.77, 0.373, 6.305], [4.191, 5.452, 5.833], [7.731, 3.408, 12.342], [1.474, 7.513, 7.679], [3.855, 5.605, 13.495], [8.383, 5.905, 6.126], [7.542, 0.557, 7.901], [5.347, 9.317, 7.653], [9.937, 8.491, 5.916], [5.214, 8.133, 8.767], [2.143, 9.734, 5.842], [0.837, 6.148, 14.539], [4.48, 8.358, 12.643], [4.132, 8.639, 9.857], [10.073, 0.578, 11.287], [5.153, 6.782, 7.852], [8.458, 3.424, 7.992], [1.943, 3.359, 10.088], [2.932, 2.97, 8.906], [0.586, 1.812, 11.707], [5.375, 6.476, 6.255], [7.301, 8.152, 12.195], [8.534, 5.994, 7.752], [2.337, 8.852, 11.584], [9.028, 3.075, 6.494], [9.15, 7.668, 14.72], [9.764, 4.871, 9.914], [8.937, 9.77, 6.006], [0.6, 7.139, 11.59], [9.098, 7.178, 5.38], [3.725, 9.862, 5.401], [1.899, 6.135, 6.899], [9.052, 1.226, 10.165], [8.52, 4.809, 8.862], [7.728, 8.017, 10.618], [2.922, 4.879, 6.66], [5.168, 9.394, 6.024], [10.449, 7.977, 7.371], [9.694, 6.14, 14.338], [0.84, 8.941, 5.137], [6.432, 7.686, 9.721], [0.591, 4.641, 11.919], [2.641, 3.297, 12.644], [3.511, 4.016, 13.822], [6.382, 10.398, 5.591], [2.355, 1.893, 7.853], [1.076, 8.384, 10.621], [4.194, 2.121, 9.471], [5.074, 1.497, 10.638], [8.192, 1.866, 5.797], [1.361, 3.268, 11.605], [2.261, 3.598, 5.869], [1.555, 7.572, 9.297], [8.988, 4.465, 5.642], [9.956, 5.814, 11.329], [6.699, 4.083, 11.276], [3.899, 2.605, 23.437], [9.37, 8.39, 19.315], [2.61, 4.358, 23.807], [2.366, 9.489, 16.606], [1.233, 4.357, 22.338], [0.111, 9.607, 22.041], [7.891, 6.1, 21.847], [7.885, 9.602, 21.846], [8.439, 10.121, 15.656], [3.895, 9.605, 23.438], [1.209, 7.702, 20.23], [5.364, 6.106, 22.04], [5.049, 7.855, 23.859], [7.421, 6.427, 17.708], [2.637, 9.605, 21.855], [8.054, 9.355, 13.779], [7.127, 9.749, 17.959], [3.813, 2.424, 16.485], [0.087, 2.902, 18.802], [7.855, 7.854, 23.799], [3.909, 1.605, 18.562], [2.042, 5.862, 18.278], [1.232, 7.858, 22.339], [1.353, 4.535, 20.275], [2.604, 0.855, 23.809], [0.792, 9.57, 19.396], [10.263, 6.462, 17.509], [3.901, 6.105, 23.435], [6.416, 0.867, 20.17], [6.484, 4.357, 22.332], [3.862, 3.859, 19.774], [10.296, 7.858, 23.863], [5.051, 4.356, 23.86], [2.607, 7.858, 23.811], [9.349, 0.672, 19.792], [8.963, 4.984, 19.652], [9.144, 9.605, 23.43], [2.641, 6.109, 21.854], [0.113, 2.608, 22.041], [5.36, 9.607, 22.042], [6.4, 8.32, 14.584], [9.146, 2.606, 23.431], [7.366, 0.963, 16.675], [2.087, 2.64, 19.41], [5.047, 0.856, 23.862], [5.504, 2.642, 19.227], [7.854, 0.858, 23.795], [10.294, 0.856, 23.859], [0.16, 6.131, 19.381], [0.433, 9.484, 17.399], [7.857, 4.359, 23.808], [6.71, 8.048, 20.209], [6.477, 0.857, 22.33], [7.888, 2.614, 21.847], [7.937, 9.798, 19.798], [0.116, 6.108, 22.046], [10.298, 4.355, 23.861], [1.442, 0.856, 20.173], [1.23, 0.857, 22.337], [9.145, 6.104, 23.433], [4.863, 6.677, 19.182], [2.686, 9.305, 18.672], [6.48, 7.857, 22.329], [5.416, 3.46, 17.355], [3.265, 5.718, 19.806], [6.462, 4.274, 20.167], [2.757, 3.947, 15.259], [2.639, 2.603, 21.856], [7.116, 6.115, 19.601], [5.361, 2.607, 22.042], [8.951, 2.718, 19.729], [2.195, 3.127, 17.472], [5.53, 0.946, 16.095], [1.033, 4.854, 16.459], [6.648, 2.387, 13.685], [4.869, 8.876, 18.733], [5.899, 6.68, 13.346], [6.616, 0.402, 13.562], [2.562, 8.646, 14.804], [9.319, 5.008, 15.456], [2.274, 7.192, 13.303], [8.954, 8.184, 16.98], [4.349, 8.904, 16.714], [6.052, 5.445, 11.81], [4.791, 9.755, 14.737], [4.256, 0.305, 11.466], [7.627, 2.384, 18.251], [7.31, 4.595, 16.378], [4.759, 2.997, 14.242], [2.909, 0.709, 15.86], [7.68, 2.548, 15.378], [6.468, 5.373, 14.641], [9.332, 10.412, 12.573]]}, "structure_after_r2SCAN": {"cell_angstrom": [10.5, 10.5, 29.0], "elements": "O O O O O O O O Si O Si O O O Si O Si O O Si O Si O O Si Si Si O O O Si O O O Si O Si O O O Si O O O O O O O O Si Si Si Si O Si O O O O Si O O Si O Si O Si O O O Si Si Hf O O Hf Hf O O O O Hf O O O O O Hf O Hf O O O O Hf O O Hf O Hf O Hf O O O O O O Hf O O O O Hf Hf Hf O Hf O O Hf O O O Hf O Hf O O O Hf Hf O O Hf O Hf O O O Hf O Hf O O Dy Zr Dy Zr O O O Dy Dy O O Dy O O Dy O O O O O", "tags": "001010101101101100101000000111100101010101101000101000101111001110101011212122221212212111121121211212122211222212112122112122122122112111121211111111111111111111111", "positions_angstrom": [[5.346, 7.885, 5.456], [6.791, 5.822, 5.857], [8.195, 9.465, 9.911], [0.037, 2.566, 6.672], [5.502, 2.946, 11.476], [3.437, 4.273, 8.091], [8.906, 7.026, 10.484], [1.665, 0.792, 5.704], [3.899, 9.308, 11.301], [6.435, 0.884, 10.167], [1.586, 2.216, 6.466], [7.149, 4.526, 9.733], [0.311, 9.906, 10.405], [2.336, 8.826, 7.203], [7.828, 0.461, 9.476], [9.143, 5.995, 12.775], [7.77, 0.373, 6.305], [4.191, 5.452, 5.833], [7.693, 3.571, 12.293], [1.474, 7.513, 7.679], [3.798, 5.794, 13.352], [8.383, 5.905, 6.126], [7.542, 0.557, 7.901], [5.347, 9.317, 7.653], [9.937, 8.491, 5.916], [5.214, 8.133, 8.767], [2.143, 9.734, 5.842], [0.759, 6.43, 14.479], [4.441, 8.493, 12.59], [4.132, 8.69, 9.831], [10.077, 0.678, 11.222], [5.153, 6.782, 7.852], [8.458, 3.424, 7.992], [1.903, 3.4, 10.034], [2.932, 2.97, 8.906], [0.559, 1.916, 11.682], [5.375, 6.476, 6.255], [7.289, 8.255, 12.154], [8.534, 5.994, 7.752], [2.309, 8.989, 11.509], [9.028, 3.075, 6.494], [9.033, 7.882, 14.625], [9.731, 4.908, 9.936], [8.937, 9.77, 6.006], [0.572, 7.27, 11.573], [9.098, 7.178, 5.38], [3.725, 9.862, 5.401], [1.899, 6.135, 6.899], [9.056, 1.32, 10.105], [8.52, 4.809, 8.862], [7.732, 8.082, 10.59], [2.922, 4.879, 6.66], [5.168, 9.394, 6.024], [10.449, 7.977, 7.371], [9.621, 6.369, 14.277], [0.84, 8.941, 5.137], [6.438, 7.72, 9.71], [0.601, 4.761, 11.888], [2.644, 3.4, 12.543], [3.44, 4.225, 13.7], [6.382, 10.398, 5.591], [2.355, 1.893, 7.853], [1.047, 8.482, 10.57], [4.207, 2.155, 9.452], [5.091, 1.59, 10.637], [8.192, 1.866, 5.797], [1.333, 3.37, 11.553], [2.261, 3.598, 5.869], [1.548, 7.604, 9.295], [8.988, 4.465, 5.642], [9.946, 5.913, 11.309], [6.657, 4.226, 11.228], [3.768, 3.069, 23.238], [9.246, 8.785, 19.145], [2.479, 4.822, 23.608], [2.254, 9.817, 16.431], [1.103, 4.821, 22.138], [-0.019, 10.071, 21.841], [7.76, 6.564, 21.647], [7.755, 10.066, 21.646], [8.352, 10.416, 15.526], [3.765, 10.069, 23.238], [1.095, 8.138, 20.029], [5.234, 6.57, 21.84], [4.919, 8.319, 23.659], [7.309, 6.816, 17.54], [2.507, 10.069, 21.655], [7.968, 9.571, 13.692], [6.989, 10.121, 17.809], [3.734, 2.732, 16.314], [-0.03, 3.396, 18.566], [7.725, 8.318, 23.599], [3.838, 1.975, 18.435], [1.933, 6.265, 18.074], [1.102, 8.322, 22.14], [1.231, 4.982, 20.085], [2.474, 1.319, 23.609], [0.675, 10.003, 19.195], [10.137, 6.832, 17.334], [3.771, 6.569, 23.236], [6.335, 1.314, 19.982], [6.354, 4.821, 22.133], [3.742, 4.304, 19.573], [10.166, 8.322, 23.663], [4.921, 4.82, 23.66], [2.477, 8.322, 23.611], [9.236, 1.107, 19.556], [8.83, 5.417, 19.479], [9.014, 10.069, 23.23], [2.511, 6.573, 21.654], [-0.017, 3.072, 21.842], [5.23, 10.071, 21.843], [6.314, 8.562, 14.501], [9.015, 3.07, 23.231], [7.295, 1.285, 16.54], [1.982, 3.074, 19.24], [4.917, 1.32, 23.662], [5.395, 3.07, 19.053], [7.724, 1.322, 23.595], [10.164, 1.32, 23.659], [0.033, 6.561, 19.196], [0.316, 9.859, 17.22], [7.726, 4.823, 23.608], [6.582, 8.498, 20.027], [6.347, 1.321, 22.13], [7.757, 3.078, 21.647], [7.839, 10.216, 19.618], [-0.014, 6.572, 21.846], [10.168, 4.819, 23.661], [1.304, 1.309, 19.973], [1.1, 1.321, 22.138], [9.015, 6.568, 23.233], [4.723, 7.145, 19.013], [2.564, 9.755, 18.501], [6.349, 8.321, 22.129], [5.306, 3.817, 17.172], [3.14, 6.161, 19.609], [6.324, 4.734, 19.966], [2.629, 4.202, 15.1], [2.509, 3.067, 21.656], [6.982, 6.564, 19.426], [5.231, 3.071, 21.842], [8.856, 3.161, 19.53], [2.13, 3.453, 17.313], [5.483, 1.261, 15.902], [0.928, 5.127, 16.368], [6.569, 2.592, 13.623], [4.747, 9.347, 18.596], [5.857, 6.87, 13.266], [6.561, 0.613, 13.419], [2.527, 8.937, 14.654], [9.268, 5.23, 15.394], [2.239, 7.385, 13.246], [8.802, 8.515, 16.841], [4.248, 9.264, 16.585], [6.018, 5.592, 11.747], [4.704, 9.999, 14.587], [4.252, 0.403, 11.443], [7.539, 2.835, 18.048], [7.278, 4.866, 16.33], [4.687, 3.244, 14.181], [2.825, 1.024, 15.706], [7.645, 2.835, 15.258], [6.406, 5.612, 14.592], [9.328, 10.508, 12.492]]}, "notes_on_the_results": {"known_limit": "Where our DFT code holds a lanthanide's 4f shell in the core, it uses pslibrary's PAW files with an added f projector. That projector was set by agreement with VASP, so a repeat in VASP isn't wholly independent. "}, "run_times": ["melt and quench of 2 cells with the learned potential PET-MAD, 64 runs (165 atoms): 3,005 to 5,240 s each on 4 vCPUs (AMD EPYC).", "r²SCAN relaxation in our DFT code, 128 runs (165 atoms): 149 to 958 s each on 16 vCPUs (AMD EPYC, Intel Xeon).", "HSE06 single point in our DFT code, 4 runs (165 atoms): 611 to 1,019 s each on 16 vCPUs (AMD EPYC, Intel Xeon)."]}